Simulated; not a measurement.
{"formula": "AgAu2AlTe4", "space_group": "I-42m", "property": "band gap", "method": {"name": "HSE06, without phonons or spin–orbit coupling", "program": "dft", "known_error": "In our tests HSE06 closed several narrow gaps, of up to 0.3 eV, and an optical one of 0.75 eV. A zero can also be false where the real crystal has a lower symmetry."}, "notes": ["The calculation keeps the crystal's symmetry, so it could miss a gap that needs orbitals or charges to order, or atoms to pair."], "structure": {"cell": {"a": 6.174, "c": 12.52}, "sites": [["Ag", "2a", 0, 0, 0], ["Au", "4d", 0, 0.5, 0.25], ["Al", "2b", 0, 0, 0.5], ["Te", "8i", 0.2433, 0.2433, 0.376]], "relaxed_in": "r²SCAN+rVV10", "starting_structure": "a calculated one from the Alexandria database"}, "values": {"band_gap_eV": 0.0, "band_gap_with_spin_orbit_eV": null}, "ground_state": {"method": "r²SCAN+rVV10", "program": "dft", "energy_above_hull_meV_per_atom": 117, "band_gap_eV": 0.0, "band_gap_with_spin_orbit_eV": 0.0, "magnetic_order": "none"}, "notes_on_the_results": {"notes": ["HSE06 with spin–orbit coupling wasn't run, since so plain a metal would have no gap with it either."]}, "run_times": {"this_property": ["HSE06 single point with band energies (8 atoms, 75 k-points, bands at 7 k-points): 18 s on 16 vCPUs (AMD EPYC).", "HSE06 single point (8 atoms, 75 k-points): 15 s on 16 vCPUs (AMD EPYC).", "Together these used 8.8 vCPU-minutes."]}}